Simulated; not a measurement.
{"property": "binding of a point defect to a dislocation", "host": "ZnS", "host_structure": "zinc-blende", "dislocation": "30° Shockley partial", "burgers_vector": "1/6⟨112⟩, 2.20 Å long", "line": "⟨110⟩", "glide_plane": "{111}", "core": "Zn core", "form": "glide set, unreconstructed", "defect": "Sn in place of Zn", "series": ["Substitutes for Zn, and its vacancy, at the 30° Shockley partial (Zn core) in ZnS, by defect", "Sn in place of Zn at the dislocations of ZnS, by dislocation"], "definition": "The defect's energy in the perfect crystal less that at its best place found at the core, each over the same cell without it, so that a positive value means attraction. The defect is defined by the atoms added and removed, and may take any shape. The main value has the Fermi level at the middle of each method's own gap, and on each side the charge that HSE06 makes stable there, among those found. The cores' own bands keep their filling.", "cell": "A periodic cell of 576 atoms, 15.2 Å long along the line, has two straight dislocations of opposite sign, joined by a ribbon of intrinsic stacking fault. Each lies 18 Å from the nearest other, and the cell was strained to cancel its mean stress, except along the line. The two cores are chemically unlike, and can carry opposite charges, which shifts each one's electrostatic potential. One dislocation takes the defect.", "method": "Plane-wave PAW DFT in our DFT code, at 0 K, with no vibrations or spin–orbit coupling. Every run has a cutoff of 330 eV (the middle of its fade, and below the program's default for many elements) and Gaussian smearing of 0.01 eV. r²SCAN relaxed the structures, at its own lattice. The values in HSE06 and a dielectric-dependent r²SCAN hybrid (18.4% exact exchange, which is 1/ε∞ in r²SCAN) are single points on those. Each supercell's energy follows our DFT code's search for lower electronic states, magnetic ones included. The reference is a perfect supercell of 576 atoms with the same length along the line. Forces are under 0.02 eV/Å, at the k-point (¼, ¼, ¼). Charged cells have Kumagai and Oba's correction, with r²SCAN's static permittivity (a mean of 8.5), and the two cells are aligned by the potential at the atoms farthest from the cores. A charge counts only where our own test finds its carriers bound to the defect, and not spread through the cell or along a core. A carrier that only a hybrid's own relaxation would trap is missed.", "search": "At the core the learned potential PET-MAD made 56 relaxations, from unlike sites and from random leaps. At each charge of the main search another learned potential relaxed 36 starts. DFT relaxed 27 structures: the lowest of those and some sites picked for their strain or bonding, and at other charges its own lowest and some with a bond opened, and some for their likeness to the crystal's best. The perfect crystal was searched likewise, with 9 in DFT.", "known_errors": "This kind of calculation missed its small check against measurements. In Si, r²SCAN binds neutral O 44% and neutral B 90% more strongly than measured, and neutral Au 53% more weakly, though measurements average over sites. A weaker check of sites, mostly against images of nitride alloys, passed with 9 of 10: in eight cases in GaN, AlN and diamond (four from one experiment) r²SCAN puts the solute on the observed side of the core, as its size alone would, and in GaN it picks the dislocation that gathers more Al, but not the one that gathers more Mg. Binding energies in other hosts, and the charge levels, are unchecked. In 15 repeats, a cell with 1.8 times the atoms changed r²SCAN's binding by 0.025 eV (3%) on average, and by up to 0.08 eV (20%) for a charged dopant in GaAs. In 5, a longer line changed it by 0.016 eV (1%) on average. In 29 random cases, two searches from different seeds, one twice as wide and neither with exchanges of atoms, gave main values within 0.05 eV in 25. For a vacancy and an interstitial in SiC they differed by 0.6 and 0.7 eV (19 and 66%). In 6 cases the energy at some charge differed by over 0.1 eV, so the other charges and the levels are less sure. On 67 bindings in 14 semiconductors, r²SCAN in VASP differed by 0.024 eV (2%) on average, and at most by 0.18 eV (43%), for Cu in InP. That leaves out five in which VASP ended in another spin state, and those in which it gave no value. In 58 tests of r²SCAN, PBEsol and RPBE on small cells, these settings gave forces within 0.5% of those at 600 eV with the default cores.", "charge": {"at_the_core": 0, "in_the_perfect_crystal": 1}, "binding_energy_eV": {"r²SCAN": 1.58, "HSE06": 1.51, "dielectric-dependent r²SCAN hybrid": 1.6}, "second_code": {"about": "r²SCAN single points on the same structures and k-points, in VASP at 520 eV with its own PAW files and from the same starting moments, with the charge +1 on both sides.", "binding_eV": {"VASP": -0.24, "our DFT code": -0.27}}, "by_charge": {"+2": {"r²SCAN at the core": "4 S at 2.40–2.44 Å, 0.0 μB, but not stable while the clean core is neutral, so the core itself may hold these carriers", "r²SCAN in the perfect crystal": "4 S at 2.42 Å, 0.0 μB"}, "+1": {"r²SCAN at the core": "4 S at 2.51–2.61 Å, 1.0 μB, and metastable, as freeing carriers to a band gains 0.50 eV", "r²SCAN in the perfect crystal": "4 S at 2.57 Å, 1.0 μB"}, "0": {"r²SCAN at the core": "3 S + 1 Zn at 2.49–2.68 Å, 0.0 μB", "r²SCAN in the perfect crystal": "4 S at 2.68–2.71 Å, 0.0 μB", "binding_eV": {"r²SCAN": 1.58, "HSE06": 1.64}}, "−1": {"r²SCAN at the core": "3 S + 1 Zn at 2.58–2.68 Å, 1.0 μB", "r²SCAN in the perfect crystal": "not calculated"}, "−2": {"r²SCAN at the core": "3 S + 2 Zn at 2.61–2.74 Å, 0.0 μB", "r²SCAN in the perfect crystal": "leaves electrons in a band"}}, "charge_levels": {"about": "Transitions between the charges that count, in eV above the perfect crystal's valence edge, so with no shallow, hydrogen-like ones. HSE06 has only the charges that r²SCAN makes stable, or nearly so, in or near its gap, at the core or in the crystal. The core's are given only within the window in which the clean core stays neutral, as judged by the clean array's bands and by opening or forming a bond to trap two carriers, with like trials of one.", "r²SCAN": {"crystal's_gap": 2.71, "in_the_perfect_crystal": {"+2/+1": 1.06, "+1/0": 1.36}, "window": [0.99, 1.88], "at_the_core": {"0/−2": 1.79}, "binding_eV_with_the_Fermi_level_at_the_window's_ends": [1.15]}, "HSE06": {"crystal's_gap": 3.38, "in_the_perfect_crystal": {"+2/+1": 1.62, "+1/0": 1.82}, "window": [1.05, 2.42], "at_the_core": {"0/−2": 2.28}, "binding_eV_with_the_Fermi_level_at_the_window's_ends": [0.29]}}, "by_place": {"about": "r²SCAN's binding at each unlike place that it relaxed, with the charge 0 there and in the perfect crystal.", "columns": ["x from the core's middle (Å)", "y", "the clean site's volume (% over the crystal's)", "nearest atoms", "binding (eV)"], "rows": [[0.0, 0.1, 14.1, "3 S + 1 Zn at 2.49–2.68 Å", 1.58], [0.1, 0.1, 14.1, "3 S + 1 Zn at 2.48–2.67 Å", 1.56], [-2.9, 0.0, -0.9, "3 S at 2.54–2.62 Å"], [-0.9, 3.0, -2.2, "3 S at 2.55–2.61 Å", 0.31], [2.1, 3.2, -2.2, "4 S at 2.60–2.79 Å", 0.16], [-3.9, 3.2, -1.2, "4 S at 2.65–2.74 Å", 0.08], [-9.5, -9.4, 0.0, "4 S at 2.68–2.71 Å", 0.02, "between the dislocations"]]}, "structures_in_r²SCAN": {"about": "Of the main states. Atoms are given in Å from the guest, with z along the line, and at the core y normal to {111}. The crystal's nearest neighbours are 2.33 Å apart. A Löwdin charge depends on its basis, and suits only a comparison of the two places.", "clean_core": {"period_ang": 3.81, "in_7.62_ang_of_line": {"rings_of_3_4_5_or_7_atoms": {}, "atoms_without_their_four_usual_neighbours": {"Zn bonded to 3 S": 2}}, "shortest_and_longest_bonds_ang": {"Zn–S": [2.24, 2.41]}, "least_and_greatest_bond_angle_deg": [95, 126]}, "at_the_core": {"ang_from_the_core's_middle": 0.1, "side": "level with its middle", "clean_site's_Voronoi_volume_percent_over_the_crystal's": 14.1, "clean_site's_neighbours": {"S": 3}, "nearest_atoms": "3 S + 1 Zn at 2.49–2.68 Å", "ang_off_its_site": 0.89, "host_atoms_that_moved_over_0.3_bonds": 0, "Lowdin_charge_e": 0.24, "moment_added_to_the_cell_muB": 0.0, "atoms": ["Sn 0.00 0.00 0.00", "S 2.16 -1.09 0.56", "S 0.02 2.31 0.96", "S -1.92 -0.98 1.32", "Zn -0.07 0.01 -2.68", "Zn -3.18 -0.22 -0.66", "Zn -1.11 3.09 -0.99", "Zn 3.16 -0.26 -1.46", "S -2.09 -1.04 -2.59", "S -0.04 2.28 -2.92", "Zn 2.26 3.00 0.71", "Zn 1.79 -3.45 0.14", "S -3.22 2.12 -0.79", "S 1.89 -1.00 -3.34", "S 3.22 2.08 -1.21", "Zn 3.19 -0.16 2.48", "S -0.48 -4.02 -0.24", "Zn -1.68 -3.36 1.63"]}, "in_the_perfect_crystal": {"nearest_atoms": "4 S at 2.57 Å", "ang_off_its_site": 0.01, "host_atoms_that_moved_over_0.3_bonds": 0, "Lowdin_charge_e": 0.6, "moment_added_to_the_cell_muB": 1.0, "guest's_Hirshfeld_moment_muB": 0.22, "charge_correction_eV": 0.09, "atoms": ["Sn 0.00 0.00 0.00", "S 1.22 -0.86 2.09", "S 1.22 -0.86 -2.09", "S -2.42 -0.87 0.00", "S 0.01 2.57 0.00", "Zn -0.02 0.01 -3.90", "Zn -0.02 0.01 3.90", "Zn -3.38 0.01 -1.98", "Zn -1.14 3.18 -1.98", "Zn -3.38 0.01 1.98", "Zn -1.14 3.18 1.98", "Zn 2.30 3.18 0.00", "Zn -2.23 -3.23 0.00", "Zn 3.42 0.01 -1.93", "Zn 1.13 -3.23 -1.93", "Zn 3.42 0.01 1.93", "Zn 1.13 -3.23 1.93"]}}, "run_times": ["r²SCAN relaxation of the host alone in the dipole's cell, with a search for lower electronic states, in our DFT code (576 atoms): 43 s on one H100.", "a search of a defect's sites and shapes, with the learned potential PET-MAD, 2 runs (576 atoms): 235 to 399 s each on 16 vCPUs (AMD EPYC 9755).", "r²SCAN relaxation of the defect in the dipole's cell, with a search for lower electronic states, in our DFT code, 27 runs (576 atoms): 39 to 516 s each on one H100.", "relaxations with a learned potential, and not DFT, 9 runs (576 atoms): 3 to 20 s each on one shared H100.", "r²SCAN relaxation of the host after the guest has left, in the dipole's cell, with a search for lower electronic states, in our DFT code, 5 runs (576 atoms): 47 to 63 s each on one H100.", "HSE06 single point of the defect in the dipole's cell, with a search for lower electronic states, in our DFT code, 3 runs (576 atoms): 88 to 91 s each on one H100.", "HSE06 single point of the host alone in the dipole's cell, with a search for lower electronic states, in our DFT code (576 atoms): 93 s on one H100.", "r²SCAN relaxation of carriers that the clean core traps, in the dipole's cell, with a search for lower electronic states, in our DFT code, 6 runs (576 atoms): 62 to 359 s each on one H100.", "HSE06 single point of carriers that the clean core traps, in the dipole's cell, with a search for lower electronic states, in our DFT code, 3 runs (576 atoms): 88 to 90 s each on one H100.", "dielectric-dependent r²SCAN hybrid single point of the defect in the dipole's cell, with a search for lower electronic states, in our DFT code (576 atoms): 125 s on one H100.", "dielectric-dependent r²SCAN hybrid single point of the host alone in the dipole's cell, with a search for lower electronic states, in our DFT code (576 atoms): 127 s on one H100.", "r²SCAN relaxation of the host alone in the perfect supercell, with a search for lower electronic states, in our DFT code (576 atoms): 36 s on one H100.", "r²SCAN relaxation of the defect in the perfect supercell, with a search for lower electronic states, in our DFT code, 9 runs (576 atoms): 40 to 126 s each on one H100.", "HSE06 single point of the defect in the perfect supercell, with a search for lower electronic states, in our DFT code, 3 runs (576 atoms): 87 to 94 s each on one H100.", "HSE06 single point of the host alone in the perfect supercell, with a search for lower electronic states, in our DFT code (576 atoms): 92 s on one H100.", "dielectric-dependent r²SCAN hybrid single point of the defect in the perfect supercell, with a search for lower electronic states, in our DFT code (576 atoms): 130 s on one H100.", "dielectric-dependent r²SCAN hybrid single point of the host alone in the perfect supercell, with a search for lower electronic states, in our DFT code (576 atoms): 130 s on one H100."]}